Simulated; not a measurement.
{"formula": "MgCdTe2", "space_group": "P3m1", "property": "orbital make-up of the electronic states", "method": {"name": "r²SCAN+rVV10, with Löwdin's projections of the states", "program": "our DFT code", "known_error": "In our tests on 61 crystals, our DFT code and VASP agreed within 0.05 eV on a centre and 1 point on a share nine times in ten, but another choice of orbitals often changes a share by 10 to 60% of itself, and typically moves a centre by 0.1 eV, or by 0.3 for an early metal's d and 0.7 for a metal's p."}, "notes": ["Our DFT code projects the states on free atoms' orbitals, made orthogonal by Löwdin's method, and our own script averages over energy, so counts and shares are approximate.", "A shell's centre is the mean energy of the middle 80% of its filled states, over all its element's atoms, and its marks are the means around their 10% and 90% points. Its count includes its share of the bonds, so a formally empty shell has one too.", "In our tests against measurement (in arXiv:1505.05245 and arXiv:2007.11150), r²SCAN put the d states of Zn and Cd 1.6 to 3.2 eV too high.", "Energies are from the valence-band top, and states are counted down to −17 eV. A shell may have gaps between its marks, so its centre is a mean and needn't be a level. Weight in a distant band can pull a mark far out, and the centre too.", "The shares of the highest filled and the lowest empty state are means over any states that are degenerate with them. Those within 0.3 eV can differ, since a flatter band nearby can outweigh that state.", "These states are calculated without spin–orbit coupling, which would split Te 5p.", "The remaining notes are on the crystal's structure and ground state.", "The gap in r²SCAN+rVV10 is typically 20 to 30% too narrow, by our tests.", "With spin–orbit coupling a gap in r²SCAN+rVV10 is usually too narrow, so it needn't be nearer the real one than the gap without."], "caution": "Some of these results are doubtful; see the notes after them.", "values": {"filled_shells": {"Cd 4d": {"electrons_per_atom": 10.0, "centre_eV": -8.08, "lower_mark_eV": -8.3, "upper_mark_eV": -7.8}, "Te 5s": {"electrons_per_atom": 1.9, "centre_eV": -10.51, "lower_mark_eV": -10.8, "upper_mark_eV": -8.4}, "Te 5p": {"electrons_per_atom": 5.2, "centre_eV": -1.78, "lower_mark_eV": -3.6, "upper_mark_eV": -0.7}}, "shares_within_0.3_eV_of_the_valence_band_top_percent": {"Te 5p": 94, "Cd 4d": 3, "the rest": 3}, "shares_within_0.3_eV_of_the_conduction_band_bottom_percent": {"Te 5s": 20, "Te 5p": 14, "the rest": 65}, "shares_of_the_highest_filled_state_percent": {"Te 5p": 95, "Cd 4d": 3, "the rest": 2}, "shares_of_the_lowest_empty_state_percent": {"Te 5s": 23, "Te 5p": 8, "the rest": 69}}, "structure": {"cell": {"a": 4.584, "c": 7.483}, "sites": [["Mg", "1a", 0, 0, 0], ["Cd", "1b", "1/3", "2/3", 0.4951], ["Te", "1a", 0, 0, 0.6266], ["Te", "1b", "1/3", "2/3", 0.1175]], "relaxed_in": "r²SCAN+rVV10", "starting_structure": "a calculated one from the Alexandria database"}, "ground_state": {"method": "r²SCAN+rVV10", "program": "our DFT code", "energy_above_hull_meV_per_atom": 4, "magnetic_order": "none"}, "notes_on_the_results": {"notes": ["The rest of the states lies in shells that aren't named, such as most elements' outer s, or in no orbital, as between the atoms. At the conduction-band bottom it is so large that the named shells are a poor description. Most metals' empty p shells aren't projected on, so their neighbours' counts and shares take in part of that weight."]}, "run_times": {"this_property": ["Our DFT code, r²SCAN+rVV10 single point with density of states (4 atoms, 196 k-points, 1,568-point k-mesh for the density of states): 11 s on 16 vCPUs (AMD EPYC)."]}}